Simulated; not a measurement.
{"formula": "AgCu2GeS4", "space_group": "I-42m", "property": "Bader charges", "method": {"name": "r²SCAN, with Bader's analysis of the density", "program": "our DFT code", "known_error": "In our tests on over 100 crystals, our DFT code's and VASP's mean charges of an element differed by 0.01 e in the median, and by about 0.3 e at most, in perchlorates, where our DFT code's match a calculation with all the electrons."}, "notes": ["A Bader charge is not an oxidation state: in a salt it's usually smaller, and in an alloy it also counts how the atoms share the space.", "Our own script averages the atoms' charges, and gives any maximum of the density on a bond between two like atoms of a non-metal or metalloid to those atoms.", "Electrons between the atoms, as in an electride, count as an atom's unless the density has a maximum there."], "caution": "The crystal's structure or ground state is in some doubt; see the notes after the results.", "values": {"mean_charges_e": {"Ag": 0.46, "Cu": 0.61, "Ge": 1.36, "S": -0.76}, "mean_basin_volumes_Å3": {"Ag": 20.4, "Cu": 13.5, "Ge": 13.3, "S": 23.4}}, "structure": {"cell": {"a": 5.481, "c": 10.279}, "sites": [["Ag", "2a", 0, 0, 0], ["Cu", "4d", 0, 0.5, 0.25], ["Ge", "2b", 0, 0, 0.5], ["S", "8i", 0.2296, 0.2296, 0.3669]], "relaxed_in": "r²SCAN", "starting_structure": "a calculated one from the Alexandria database"}, "ground_state": {"method": "r²SCAN", "program": "our DFT code", "energy_above_hull_meV_per_atom": 11, "magnetic_order": "none", "kind_of_order_is_decided_in_this_method": false}, "notes_on_the_results": {"notes": ["The remaining notes are on the crystal's structure and ground state.", "The magnetic order is undecided, since the lowest states are too close to rank with confidence."]}, "run_times": {"this_property": ["Our DFT code, r²SCAN single point with Bader charges (8 atoms, 600 k-points): 27 s on 4 vCPUs (AMD EPYC)."]}}